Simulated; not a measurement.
{"formula": "C22H24Cd2N6O14", "space_group": "P-1", "property": "orbital make-up of the electronic states", "method": {"name": "r²SCAN+rVV10, with Löwdin's projections of the states", "program": "our DFT code", "known_error": "In our tests on 61 crystals, our DFT code and VASP agreed within 0.05 eV on a centre and 1 point on a share nine times in ten, but another choice of orbitals often changes a share by 10 to 60% of itself, and typically moves a centre by 0.1 eV, or by 0.3 for an early metal's d and 0.7 for a metal's p."}, "notes": ["Our DFT code projects the states on free atoms' orbitals, made orthogonal by Löwdin's method, and our own script averages over energy, so counts and shares are approximate.", "A shell's centre is the mean energy of the middle 80% of its filled states, over all its element's atoms, and its marks are the means around their 10% and 90% points. Its count includes its share of the bonds, so a formally empty shell has one too.", "In our tests against measurement (in arXiv:1505.05245 and arXiv:2007.11150), r²SCAN put the d states of Zn and Cd 1.6 to 3.2 eV too high.", "Energies are from the valence-band top, and states are counted down to −12 eV, or −17 for Cd 4d. A shell may have gaps between its marks, so its centre is a mean and needn't be a level. Weight in a distant band can pull a mark far out, and the centre too.", "The shares of the highest filled and the lowest empty state are means over any states that are degenerate with them. Those within 0.3 eV can differ, since a flatter band nearby can outweigh that state.", "The rest of the states lies in shells that aren't named, such as most elements' outer s, or in no orbital, as between the atoms. Most metals' empty p shells aren't projected on, so their neighbours' counts and shares take in part of that weight.", "The remaining notes are on the crystal's structure and ground state.", "The gap in r²SCAN+rVV10 is typically 20 to 30% too narrow, by our tests."], "caution": "Some of these results are doubtful; see the notes after them.", "values": {"filled_shells": {"N 2p": {"electrons_per_atom": 3.3, "centre_eV": -4.85, "lower_mark_eV": -10.5, "upper_mark_eV": -1.7}, "H 1s": {"electrons_per_atom": 0.5, "centre_eV": -6.5, "lower_mark_eV": -9.9, "upper_mark_eV": -3.6}, "Cd 4d": {"electrons_per_atom": 10.0, "centre_eV": -6.47, "lower_mark_eV": -7.3, "upper_mark_eV": -4.6}, "C 2p": {"electrons_per_atom": 2.6, "centre_eV": -5.29, "lower_mark_eV": -9.9, "upper_mark_eV": -1.1}, "O 2p": {"electrons_per_atom": 4.8, "centre_eV": -3.71, "lower_mark_eV": -7.8, "upper_mark_eV": -1.1}}, "shares_within_0.3_eV_of_the_valence_band_top_percent": {"C 2p": 68, "O 2p": 30, "N 2p": 1, "the rest": 1}, "shares_within_0.3_eV_of_the_conduction_band_bottom_percent": {"C 2p": 77, "O 2p": 15, "N 2p": 1, "H 1s": 1, "the rest": 5}, "shares_of_the_highest_filled_state_percent": {"C 2p": 68, "O 2p": 29, "N 2p": 1, "the rest": 1}, "shares_of_the_lowest_empty_state_percent": {"C 2p": 77, "O 2p": 14, "N 2p": 3, "H 1s": 1, "the rest": 5}}, "structure": {"cell": {"a": 7.378, "b": 9.313, "c": 10.258, "alpha": 86.93, "beta": 71.66, "gamma": 72.75}, "sites": [["N", "2i", 0.1189, 0.3509, 0.362], ["N", "2i", 0.2346, 0.2152, 0.3859], ["N", "2i", 0.3457, 0.2716, 0.166], ["H", "2i", 0.0654, 0.038, 0.5813], ["H", "2i", 0.0608, 0.7815, 0.9431], ["H", "2i", 0.0642, 0.2328, 0.7223], ["H", "2i", 0.0963, 0.6265, 0.448], ["H", "2i", 0.1206, 0.4858, 0.1868], ["H", "2i", 0.1579, 0.4917, 0.5697], ["H", "2i", 0.2431, 0.2183, 0.5899], ["H", "2i", 0.3007, 0.1109, 0.9372], ["H", "2i", 0.3034, 0.2068, 0.8015], ["H", "2i", 0.4205, 0.7386, 0.3643], ["H", "2i", 0.4801, 0.5986, 0.5518], ["H", "2i", 0.482, 0.0628, 0.2457], ["Cd", "2i", 0.4537, 0.707, 0.0514], ["C", "2i", 0.0401, 0.5543, 0.5279], ["C", "2i", 0.0473, 0.924, 0.7713], ["C", "2i", 0.1257, 0.9374, 0.6303], ["C", "2i", 0.1216, 0.7928, 0.8337], ["C", "2i", 0.1199, 0.9488, 0.1468], ["C", "2i", 0.1869, 0.3836, 0.2309], ["C", "2i", 0.2775, 0.8185, 0.5496], ["C", "2i", 0.2791, 0.6767, 0.7538], ["C", "2i", 0.3561, 0.6891, 0.6123], ["C", "2i", 0.3686, 0.1705, 0.2646], ["C", "2i", 0.3746, 0.5417, 0.8194], ["O", "2i", 0.1398, 0.8172, 0.1938], ["O", "2i", 0.1858, 0.2648, 0.682], ["O", "2i", 0.2406, 0.9705, 0.0358], ["O", "2i", 0.3267, 0.5431, 0.9505], ["O", "2i", 0.3426, 0.8355, 0.4131], ["O", "2i", 0.3696, 0.1735, 0.8722], ["O", "2i", 0.4952, 0.5684, 0.2541]], "relaxed_in": "r²SCAN+rVV10", "starting_structure": "a measured one from the Crystallography Open Database"}, "ground_state": {"method": "r²SCAN+rVV10", "program": "our DFT code", "energy_above_hull_meV_per_atom": 176, "magnetic_order": "none"}, "notes_on_the_results": {"notes": ["What a shell has below the lowest energy that is counted, as in the 2s bands of N, O and F, is left out, so its count can be short. That limit may run through a band here, so the marks and centres of N 2p may depend on it.", "The remaining notes are on the crystal's structure and ground state.", "Its volume ends 6% smaller than in the measured structure from which it began. The calculation leaves out thermal and zero-point expansion."]}, "run_times": {"this_property": ["Our DFT code, r²SCAN+rVV10 single point with density of states (68 atoms, 36 k-points, 378-point k-mesh for the density of states): 3.8 min on 16 vCPUs (AMD EPYC)."]}}